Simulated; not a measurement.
{"formula": "RbVOF3", "space_group": "Pbam", "property": "band gap and magnetic moments under pressure", "method": {"name": "r²SCAN+U (U = 1 eV on V), from cells of slightly less and more volume with the shape and atoms relaxed, at 0 K", "program": "dft", "known_error": "In our tests of r²SCAN on nine mostly stiff crystals without moments, the gap's dE/d ln V was on average 1.0 eV from the measured one and its dE/dP 7 meV per GPa, though a soft crystal's error per GPa can be many times that, and those tests say nothing of a magnet's slopes."}, "notes": ["The remaining notes are on the crystal's structure and ground state.", "In our tests on five chlorides and bromides, the gap in r²SCAN with a U was up to 1.5 eV too narrow. We have tested no fluoride, whose gap may be several eV too narrow.", "r²SCAN+U can choose the wrong magnetic order, or give one to a crystal that really has none.", "A U can give moments to a compound with one d electron that really has none, as it does the metal SrVO₃, and VO₂, whose ions really pair."], "caution": "Some of these results are doubtful; see the notes after them.", "values": {"gap_slope_with_pressure_meV_per_GPa": 6.1, "gap_slope_with_log_volume_eV": -0.2, "least_direct_gap_slope_with_log_volume_eV": -0.2, "log_moment_slope_with_log_volume": 0.08, "hydrostatic_bulk_modulus_GPa": 33.0}, "structure": {"cell": {"a": 6.746, "b": 14.847, "c": 3.87}, "sites": [["Rb", "4g", 0.193, 0.1682, 0], ["V", "4h", 0.1569, 0.4127, 0.5], ["O", "4h", 0.1114, 0.891, 0.5], ["F", "4g", 0.1101, 0.4145, 0], ["F", "4h", 0.0325, 0.2985, 0.5], ["F", "4h", 0.1553, 0.5438, 0.5]], "relaxed_in": "r²SCAN+U (U = 1 eV on V)", "starting_structure": "a calculated one from the Materials Project"}, "ground_state": {"method": "r²SCAN+U", "program": "dft", "energy_above_hull_meV_per_atom": 3, "band_gap_eV": 2.57, "magnetic_order": "antiferromagnetic"}, "notes_on_the_results": {"notes": ["With 2% less and more volume (steps of 0.02 in ln V), and the shape and atoms relaxed, in the same magnetic order, the pressure changes by +0.70 and −0.62 GPa, which is a bulk modulus of 33.0 GPa. Each 1% of volume changes a by 0.52%, b by 0.38% and c by 0.10%.", "The r²SCAN+U gap changes by +4 meV when squeezed and by −4 meV when stretched, so dE/d ln V is −0.20 eV and dE/dP is 6.1 meV per GPa.", "The gap stays direct, so the least direct gap has nearly the same slope.", "The integral of the spin density's size, which is 0.22 μB per atom, changes by −0.17% when squeezed and by +0.16% when stretched, so d ln m/d ln V is 0.08.", "A slope of under 1 eV in the volume is within the method's error, so even its sign is unsure."]}, "run_times": {"this_property": ["r²SCAN+U relaxation in a fixed cell, 6 runs (48 atoms, 75 k-points, spin-polarised): from 1.9 min (3 steps) to 2.8 min (5 steps) on 16 vCPUs (AMD EPYC), summing to 14 min.", "r²SCAN+U single point with band energies, 3 runs (48 atoms, 75 k-points, bands at 14 k-points, spin-polarised): 68 to 79 s each on 16 vCPUs (AMD EPYC), summing to 3.6 min.", "Together these used 4.8 vCPU-hours."]}}